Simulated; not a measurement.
{"material": "amorphous Hf₅₅Si₄₅ oxide", "family": "amorphous high-κ oxides", "design": {"base": "Hf", "second": "Si", "second_percent": 45, "third": null, "third_percent": 0, "fourth": null, "fourth_percent": 0, "nitrogen": 0}, "nominal_atomic_percent": {"Hf": 18.33, "O": 66.67, "Si": 15.0}, "method": "The learned potential PET-MAD-S 1.6 cooled 6 melts of about 100 atoms (starting temperature 4100 to 4500 K) at 90 to 99 K/ps, with its pressure corrected to DFT's, to 45% of their starting temperature, and then to 300 K in a few ps. r²SCAN+rVV10 then relaxed each glass's atoms and volume at 0 K. Springs kept the hot anions from pairing. So fast a quench leaves more disorder than a real glass has, and the composition may really crystallise or unmix. VASP then calculated the cells in r²SCAN+rVV10 at one k-point, without spin. A cell counts as relaxed if no force is over 0.15 eV/Å. A learned potential proposes how the ions follow a strain or a field, and directions in which it slides are pinned. That can leave one cell's modulus a fifth too high. The moduli are Voigt's averages, an upper bound. Neighbours are counted within 1.32 times the cation's usual distance to its three nearest anions, and their means are over the cations. The mean bond length averages each kind of bond's median. The formation energy is from the elements' crystals and molecules, whose runs had their own cutoff and k-meshes, with no correction. The electrons' responses are plain r²SCAN's. The spectrum is of independent electrons on a finer mesh, with the empty bands raised by HSE06's shift. Tauc's line is fitted where α is 30,000 to 200,000 per cm, and no gap is given where it ends well below the cells' lowest transitions. The index is at 633 nm, from ε∞ in a finite field, with that spectrum's dispersion.", "check_against_measurements": {"summary": "Against measurements on dense films and bulk glasses of oxides and oxynitrides, this method's mean error, and its root-mean-square error in a change, were: density 1% low and 5% (45 cases); Young's modulus 18% low and 21% (29 cases); index 1% high and 3% (34 cases); dielectric constant κ 3% low and 37% (76 cases); Tauc gap 13% low and 23% (31 cases, and 1 with no value). Over amorphous materials of all sorts, they were 1% high and 2% for 50 bond lengths, and 1% high and 13% for 53 coordination numbers. No formation energy or thermal conductivity was compared.", "properties": {"density": {"bar": "met", "least_change_taken_as_resolved": "12%"}, "Young's modulus": {"bar": "missed, with an error in a change of 21% (23% among films), against a bar of 11% and 64% for predicting no change", "least_change_taken_as_resolved": "26%"}, "refractive index": {"bar": "missed, with an error in a change of 4.1% among films, against a bar of 3.5% and 19% for predicting no change", "least_change_taken_as_resolved": "7%"}, "dielectric constant κ": {"bar": "missed, with an error in a change of 37% (45% among films), against a bar of 15% and 90% for predicting no change", "least_change_taken_as_resolved": "57%"}, "Tauc gap": {"bar": "missed, with an error in a change of 23%, against a bar of 9% and 39% for predicting no change", "least_change_taken_as_resolved": "26%"}, "mean bond length": {"bar": "missed, with an error in a change of 2.7% among films, against a bar of 2% and 22% for predicting no change", "least_change_taken_as_resolved": "4%"}, "mean coordination number": {"bar": "missed, with an error in a change of 13% (15% among films), against a bar of 10% and 69% for predicting no change", "least_change_taken_as_resolved": "17%"}}}, "density_g_per_cm3": {"mean": 5.913, "standard_error": 0.058, "cells": 6}, "youngs_modulus_gpa": {"mean": 95.052, "standard_error": 1.995, "cells": 6}, "refractive_index": {"mean": 1.803, "standard_error": 0.008, "cells": 4}, "static_dielectric_constant": {"mean": 9.878, "standard_error": 0.15, "cells": 4}, "tauc_gap_ev": {"mean": 5.902, "standard_error": 0.036, "cells": 4}, "mean_coordination": {"mean": 5.095, "standard_error": 0.036, "cells": 6}, "mean_bond_length_angstrom": {"mean": 1.926, "standard_error": 0.004, "cells": 6}, "formation_energy_ev_per_atom": {"mean": -3.33, "standard_error": 0.008, "cells": 6}, "reuss_lower_bound_on_youngs_modulus_gpa": 85.564, "neighbours": {"Hf": {"O": {"number": 5.973, "median_distance_angstrom": 2.09}}, "O": {"Hf": {"number": 1.642, "median_distance_angstrom": 2.09}, "Si": {"number": 0.905, "median_distance_angstrom": 1.628}}, "Si": {"O": {"number": 4.022, "median_distance_angstrom": 1.628}}}, "spectrum": {"note": "Near and below the gap it includes the defect states that so fast a quench leaves.", "photon_energy_ev": [4.9, 5.4, 5.9, 6.4, 6.9, 7.4, 7.9, 8.4, 8.9], "epsilon_2": [0.0, 0.001, 0.035, 0.239, 0.81, 1.88, 2.766, 3.159, 3.257]}, "notes_on_the_results": {"remarks": ["HSE06's highest filled and lowest empty levels at Γ, which may be a defect's, lie 5.48, 5.78, 5.34, 5.77 eV apart in the cells. It puts the six levels on each side of the gap 1.15 eV further apart, on average, than r²SCAN does.", "Tauc's line is fitted to the cells' mean r²SCAN spectrum of independent electrons, raised by that much, where α is 30,000 to 200,000 cm⁻¹. α first reaches 10,000 cm⁻¹ at 6.10 eV and 100,000 cm⁻¹ at 6.80 eV.", "The cells' own indices are 1.802, 1.793, 1.791, 1.825, and those cells' mean density is 5.956 g/cm³."]}, "run_times": ["melt and quench on the learned potential PET-MAD-S 1.6 (with VASP's single points, to correct its pressure), 6 runs (99 to 102 atoms): 4,412 to 6,954 s each on 4 vCPUs (AMD EPYC, Intel Xeon).", "r²SCAN+rVV10 relaxation in VASP, 6 runs (99 to 102 atoms): 253 to 1,732 s each on 16 vCPUs (AMD EPYC, Intel Xeon).", "r²SCAN response to a field in VASP, 4 runs (99 to 102 atoms): 686 to 1,959 s each on 16 vCPUs (AMD EPYC, Intel Xeon).", "r²SCAN+rVV10 force constants in VASP, 4 runs (99 to 102 atoms): 441 to 911 s each on 16 vCPUs (AMD EPYC, Intel Xeon).", "r²SCAN+rVV10 elastic constants in VASP, 6 runs (99 to 102 atoms): 911 to 1,372 s each on 16 vCPUs (AMD EPYC, Intel Xeon).", "HSE06 levels in VASP, 4 runs (99 to 102 atoms): 198 to 270 s each on 16 vCPUs (AMD EPYC, Intel Xeon).", "r²SCAN optical spectrum in VASP, 4 runs (99 to 102 atoms): 440 to 995 s each on 16 vCPUs (AMD EPYC)."]}